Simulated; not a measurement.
{"formula": "SmPu2O6", "space_group": "P-3m1", "property": "magnetic ground state among collinear orders", "method": {"name": "r²SCAN", "program": "our DFT code", "known_error": "On compounds of Ce, Yb and the actinides in our tests, it told rightly whether a magnet has a net moment or is an antiferromagnet in 29 of 41, and gave moments to 30 of 43 that have no magnetic order."}, "notes": ["The moments are spins alone, and a site's is that within a sphere whose radius is about 0.4 of its atom's shortest bond.", "A label such as O1 counts that element's sites, in the structure's order.", "The values with spin–orbit coupling rest on a further run, with no atom moved and the spins started along c. All the others leave it out. That run, and the one without it on the same k-points, are VASP's in r²SCAN, since our DFT code can't add it with our PAW files that hold 4f electrons in the core. VASP's hold them there too. A small change in an actinide's spin doesn't show that the coupling matters little.", "The polarisation is averaged over about 0.1 eV.", "Sm is calculated as trivalent, with its 4f electrons held in the core, so their moment and levels are left out. Its PAW file is pslibrary's, regenerated with an added f projector that was set by agreement with VASP.", "A partly filled 5f shell has several states in r²SCAN, and a calculation can end in one that is up to 0.1 eV per atom above the lowest, with another gap and another ranking of the magnetic orders.", "The moments on plutonium are the spins alone, without the orbital moment, which opposes the spin and is usually as large or larger. The real moments on plutonium, and their order, may be quite different, or they may vanish.", "The ground state's values with spin–orbit coupling are our DFT code's without it, plus the changes that VASP finds in r²SCAN, since our DFT code can't add it with our PAW files that hold 4f electrons in the core.", "r²SCAN can give a metal moments that are too large, or that the real one lacks, and can choose the wrong order."], "caution": "Some of these results are doubtful; see the notes after them.", "values": {"magnetic_order_without_4f_moments": "ferromagnetic", "kind_of_order_is_decided_in_this_method": false, "net_moment_without_4f_moments_μB_per_formula_unit": 7.0, "magnetisation_without_4f_moments_T": 0.69, "site_moments_without_4f_moments_μB": {"Pu": 3.23, "O1": -0.07, "O2": -0.07, "O3": -0.1}, "spin_polarisation_at_fermi_level_percent_without_4f_moments": 100, "whole_band_gap_of_the_insulating_spin_eV": 3.09, "with_spin_orbit": {"sizes_of_spin_moments_without_4f_moments_μB": {"Pu": 3.06}, "net_spin_moment_without_4f_moments_μB_per_formula_unit": 6.72}, "without_it_on_the_same_k_points": {"sizes_of_spin_moments_without_4f_moments_μB": {"Pu": 3.2}, "net_spin_moment_without_4f_moments_μB_per_formula_unit": 7.0}, "list_of_orders_from_another_structure_or_filling": [{"order": "parallel spins", "energy_meV_per_magnetic_atom": 0}, {"order": "spins opposed in none of the Pu–Pu pairs at 3.75 Å, none at 3.78 Å and all at 6.51 Å", "energy_meV_per_magnetic_atom": 2.0}, {"order": "spins opposed in all of the Pu–Pu pairs at 3.75 Å, none at 3.78 Å and all at 6.51 Å", "energy_meV_per_magnetic_atom": 41}, {"order": "spins opposed in all of the Pu–Pu pairs at 3.75 Å, half at 3.78 Å and half at 6.51 Å", "energy_meV_per_magnetic_atom": 47}]}, "structure": {"cell": {"a": 3.849, "c": 9.178}, "sites": [["Sm", "1a", 0, 0, 0], ["Pu", "2d", "1/3", "2/3", 0.334], ["O", "2c", 0, 0, 0.2685], ["O", "2d", "1/3", "2/3", 0.0997], ["O", "2d", "1/3", "2/3", 0.5814]], "relaxed_in": "r²SCAN", "starting_structure": "a calculated one from the Alexandria database"}, "ground_state": {"method": "r²SCAN", "program": "our DFT code", "energy_above_hull_meV_per_atom": 21}, "notes_on_the_results": {"notes": ["By their coarse meshes of k-points, the list's energies can be several meV off.", "The runs in the list of orders had another structure, spin state or filling of the orbitals than the ground state, so their energies don't measure the coupling of its spins.", "One compound that might be among its lowest competing phases, SmPu₉O₂₀ (structure by analogy, space group P-1, with 30 atoms in its primitive cell), went uncalculated, so the energy above the hull may be too low.", "The magnetic order is undecided, since the lowest states are too close to rank with confidence. One of them has opposed spins and no net moment, and the values are for another.", "This is the lowest state found from 19 collinear starts. The list's distances and energies, per Pu, are from rougher runs with fewer k-points, on one structure close to the final one. With the two compared states relaxed and with the full k-points, the best other state lies 2.5 meV per Pu higher. The list leaves out further states, from +48 up.", "Parallel spins gain 68 meV per Pu on leaving the crystal's symmetry, under which the electrons share a degenerate level's orbitals equally. That comes from filling some of those orbitals rather than others, together with the distortion, and mostly from the filling if the atoms hardly move.", "Spin–orbit coupling, which the search of orders leaves out, splits an f shell's levels by itself, so the real crystal may gain nothing by distorting.", "A distortion to a lower symmetry strains the crystal by up to 0.6% and shifts atoms by up to 0.02 Å, which is averaged out in the structure that is given. Before that averaging, Pu has 8 O at 2.15 to 2.35 Å.", "It is a half-metal, with its gap in the minority spin. r²SCAN puts the filled 5f levels of plutonium too high and the empty ones too low, which can close a gap, and then makes its magnetic order and spin polarisation unreliable. Such salts are usually insulators, so the real crystal may well have a gap."]}}